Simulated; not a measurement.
{"formula": "RbK2InCl6", "space_group": "R3", "property": "refractive index and optical absorption", "method": {"name": "r²SCAN+rVV10 by independent particles, moved to HSE06's gap, without excitons, local fields, phonons or spin–orbit coupling", "program": "dft", "known_error": "In our tests on 54 crystals with direct gaps over 1.2 eV, it missed the refractive index measured below the gap by 3% on average, while Abbe numbers were about a quarter too high, and absorption near the edge was often only half the measured."}, "notes": ["The onsets rest on HSE06's gap, which is too narrow in such halides, and leave out excitons, which lower a real edge and so take back part of that error. In our tests on five, that gap lay from 1.5 eV under the measured edge of absorption to 0.3 above it.", "The remaining notes are on the crystal's structure and ground state.", "The gap of a halide in r²SCAN+rVV10 is typically 25 to 35% too narrow, by our tests."], "values": {"refractive_index_at_long_wavelengths": 1.61, "electronic_permittivity": 2.58, "refractive_index_at_589_nm": 1.63, "refractive_index_at_589_nm_by_polarisation": {"across c": 1.63, "along c": 1.62}, "birefringence_at_long_wavelengths": 0.006, "birefringence_at_589_nm": 0.006, "abbe_number": 42, "onset_of_direct_absorption_at_1_per_μm_eV": 5.49, "onset_above_band_gap_eV": 0.16, "onset_of_direct_absorption_at_10_per_μm_eV": 5.71, "direct_absorption_at_589_nm_per_μm": 0, "efficiency_of_an_ideal_solar_cell_0.5_μm_thick_by_direct_absorption_percent": 0.0}, "structure": {"cell": {"a": 7.613, "c": 18.996}, "sites": [["Rb", "3a", 0, 0, 0], ["K", "3a", 0, 0, 0.2103], ["K", "3a", 0, 0, 0.7218], ["In", "3a", 0, 0, 0.5093], ["Cl", "9b", 0.0166, 0.7435, 0.5903], ["Cl", "9b", 0.077, 0.3707, 0.1034]], "relaxed_in": "r²SCAN+rVV10", "starting_structure": "a calculated one from the Alexandria database"}, "ground_state": {"method": "r²SCAN+rVV10", "program": "dft", "energy_above_hull_meV_per_atom": 53, "magnetic_order": "none"}, "notes_on_the_results": {"notes": ["Every transition is moved up by 0.84 eV, which makes the least direct gap 5.41 eV, as in HSE06. The band gap in HSE06 is 5.33 eV, and without phonons nothing is absorbed between the two.", "The transition across r²SCAN+rVV10's least direct gap, at Γ, is weak: its Kane energy 2|p|²/m is 0.13 eV, as a mean over polarisations (0.19 across c and 0.00 along c). That is summed over the 2 transitions within about 0.03 eV of the lowest. The first transition at that point whose mean Kane energy is 1 eV or more lies 0.06 eV higher.", "The polarisations' onsets lie close together: their spread, from where one reaches 1 per μm to where all do, is 0.08 eV.", "Up to 12 eV, the mean ε₂, smoothed by 0.1 eV, has peaks of 1.4 at 6.0 eV, 5.0 at 7.7 eV and 4.0 at 9.2 eV."]}, "run_times": {"this_property": ["HSE06 single point with band energies (10 atoms, 16 k-points, bands at 2 k-points): 24 s on 16 vCPUs (Intel Xeon).", "r²SCAN+rVV10 single point with independent-particle optics (10 atoms, 4×4×4 k-mesh, 97 bands, k·p interpolation between the k-points): 24 s on 4 vCPUs (AMD EPYC).", "r²SCAN+rVV10 single point with independent-particle optics (10 atoms, 4×4×4 k-mesh, 1 k-point for the optics, 31 empty bands): 17 s on 4 vCPUs (AMD EPYC).", "Together these used 9.1 vCPU-minutes."]}}